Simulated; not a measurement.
{"formula": "CaHfSi2O7", "space_group": "C2", "property": "elastic stiffness", "method": {"name": "r²SCAN, from the stresses under strains of about 1% with the atoms relaxed, at 0 K", "program": "dft", "known_error": "In our tests of r²SCAN on semiconductors and insulators without moments, the bulk modulus was typically 6% from the measured one (167 crystals), and the shear modulus 4%, mostly too high (57)."}, "notes": ["The constants are the independent ones, in Voigt's notation, with x along a and y in the plane of a and b.", "The first three moduli are a polycrystal's, as Hill's means of Reuss's and Voigt's bounds, and they give the sound speeds and the Debye temperature. The hydrostatic bulk modulus is a single crystal's, in the limit of zero pressure. The minimum conductivity is Cahill's estimate of what vibrations alone would carry in the same solid fully disordered, at high temperature, and isn't the crystal's.", "An elastically stable crystal can still have unstable vibrations.", "The values leave out spin–orbit coupling.", "The remaining notes are on the crystal's structure and ground state.", "The gap in r²SCAN is typically 20 to 30% too narrow, by our tests."], "structure": {"cell": {"a": 6.847, "b": 8.626, "c": 4.679, "beta": 101.55}, "sites": [["Ca", "2a", 0, 0, 0], ["Hf", "2a", 0, 0.6081, 0], ["Si", "4c", 0.2127, 0.2841, 0.4188], ["O", "2b", 0, 0.2288, 0.5], ["O", "4c", 0.1249, 0.7915, 0.2793], ["O", "4c", 0.1874, 0.4464, 0.2377], ["O", "4c", 0.2336, 0.6452, 0.7883]], "relaxed_in": "r²SCAN", "starting_structure": "a calculated one from the Open Quantum Materials Database"}, "values": {"bulk_modulus_GPa": 152, "shear_modulus_GPa": 69.0, "young_modulus_GPa": 180, "poisson_ratio": 0.3, "elastically_stable": true, "elastic_constants_GPa": {"C11": 280, "C12": 91.6, "C13": 111, "C22": 215, "C23": 128, "C33": 235, "C44": 80.2, "C55": 100, "C66": 59.8, "C15": -17.7, "C25": 43.3, "C35": 23.6, "C46": 23.7}, "density_g_per_cm3": 4.74, "hydrostatic_bulk_modulus_GPa": 149, "bulk_modulus_bounds_GPa": [149, 155], "shear_modulus_bounds_GPa": [63.2, 74.7], "universal_anisotropy_index": 0.95, "bulk_over_shear_modulus": 2.2, "young_moduli_along_x_y_z_GPa": [208, 129, 146], "linear_compressibilities_along_x_y_z_per_TPa": [1.71, 3.07, 1.93], "longitudinal_sound_speed_km_per_s": 7.17, "transverse_sound_speed_km_per_s": 3.81, "mean_sound_speed_km_per_s": 4.26, "debye_temperature_K": 549, "minimum_lattice_thermal_conductivity_W_per_m_K": 1.5}, "ground_state": {"method": "r²SCAN", "program": "dft", "energy_above_hull_meV_per_atom": 1, "magnetic_order": "none"}, "run_times": {"this_property": ["r²SCAN relaxation in a fixed cell for the elastic constants, 8 runs (11 atoms, 144 k-points): from 23 s to 1.9 min (both of those: 6 steps) on 4 vCPUs, summing to 6.5 min.", "r²SCAN relaxation in a fixed cell for the elastic constants (11 atoms, 144 k-points, 6 steps): 15 s on 16 vCPUs (Intel Xeon).", "Together these used 30 vCPU-minutes."]}}